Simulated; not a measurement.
{"formula": "EuMn2O5", "space_group": "Pbam", "property": "Bader charges", "method": {"name": "r²SCAN+U (U = 1.7 eV on Mn), with Bader's analysis of the density", "program": "our DFT code", "known_error": "In our tests on over 100 crystals, our DFT code's and VASP's mean charges of an element differed by 0.01 e in the median, and by about 0.3 e at most, in perchlorates, where our DFT code's match a calculation with all the electrons."}, "notes": ["Sites are numbered by element in the order of the structure's list, and are given only where an element's atoms differ by 0.05 e or more.", "A Bader charge is not an oxidation state: in a salt it's usually smaller, and in an alloy it also counts how the atoms share the space.", "Our own script averages the atoms' charges, and gives any maximum of the density on a bond between two like atoms of a non-metal or metalloid to those atoms.", "Electrons between the atoms, as in an electride, count as an atom's unless the density has a maximum there.", "The remaining notes are on the crystal's structure and ground state.", "r²SCAN can make the volume of a compound of divalent Eu 5% too small. It also binds trivalent Eu too weakly, by about 0.6 eV for each Eu atom beyond its usual error, in our test against measurement.", "r²SCAN+U can choose the wrong magnetic order, or give one to a crystal that really has none."], "caution": "The crystal's structure or ground state is in some doubt; see the notes after the results.", "structure": {"cell": {"a": 7.41, "b": 8.551, "c": 5.735}, "sites": [["Eu", "4g", 0.141, 0.3301, 0], ["Mn", "4e", 0, 0, 0.2559], ["Mn", "4h", 0.0906, 0.65, 0.5], ["O", "4f", 0, 0.5, 0.2774], ["O", "4g", 0.1582, 0.0541, 0], ["O", "4h", 0.1512, 0.0671, 0.5], ["O", "8i", 0.1036, 0.7946, 0.2485]], "relaxed_in": "r²SCAN+U (U = 1.7 eV on Mn)", "starting_structure": "a measured one from the Crystallography Open Database"}, "values": {"mean_charges_e": {"Eu": 2.12, "Mn": 1.91, "O": -1.19}, "charges_of_unlike_sites_e": {"Mn1": 1.99, "Mn2": 1.83, "O1": -1.24, "O2": -1.18, "O3": -1.12, "O4": -1.2}, "mean_basin_volumes_Å3": {"Eu": 14.5, "Mn": 7.8, "O": 12.2}}, "ground_state": {"method": "r²SCAN+U", "program": "our DFT code", "energy_above_hull_meV_per_atom": 0, "magnetic_order": "ferromagnetic", "kind_of_order_is_decided_in_this_method": false}, "notes_on_the_results": {"notes": ["The remaining notes are on the crystal's structure and ground state.", "Its Eu has a moment of about 6 μB, which marks it as trivalent, or nearly so. The real trivalent ion has no moment in its ground state, since its orbital moment, which is left out here, cancels its spin. r²SCAN+U also puts its one empty majority-spin 4f level at or just above the Fermi level, which closes any real gap or makes it far too narrow.", "The magnetic order is undecided, since the lowest states are too close to rank with confidence.", "The gap depends on the order: in r²SCAN+U and on the same k-points, another state, with opposed spins and no net moment, has a gap of 0.27 eV.", "The ground state's Fermi level lies about 0.2 eV below a gap of about 1.2 eV, with 4 holes between them for every 32 atoms. r²SCAN puts europium's filled 4f states too high, which often closes a gap, and then makes its magnetic order unreliable. In that functional the crystal's electrons nearly fill whole bands, so the real one may well be a semiconductor."]}, "run_times": {"this_property": ["Our DFT code, r²SCAN+U single point with Bader charges (32 atoms, 240 k-points, spin-polarised): 5.9 min on 16 vCPUs (AMD EPYC)."]}}